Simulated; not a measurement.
{"material": "amorphous Be₀.₇Zr₀.₃O₁.₃ on GaN", "family": "amorphous insulators on GaN and silicon carbide", "design": {"channel": "GaN", "host": "Be", "guest": "Zr", "share": 0.3, "nitrogen": 0}, "what": "one periodic stack of amorphous Be₀.₇Zr₀.₃O₁.₃ and GaN(0001), with two interfaces", "formula": "Be40Ga120Zr17H18N120O83", "method": "Quenched from the melt with the learned potential PET-MAD, and partly relaxed in r²SCAN with the channel's inner planes held. The barriers use this stack's line-up, HSE06 edges for the channel, and dielectric-dependent PBE0 edges for the vibrating glass. The channel is two mirrored halves, whose backs are capped with hydrogen and face each other across a gap.", "check_against_measurements": {"summary": "Barriers for holes were compared with 18 photoemission values from three groups, mostly of simple oxides on GaN. A change of insulator within one group's values was 0.63 eV off, against 1.03 eV for predicting no change, but among the metal oxides alone it was hardly better than predicting no change. Barriers for electrons failed the same check (1.6 eV off, no better than no change), and oxynitrides, the interface's own dipole and the other properties are unchecked.", "properties": {"barrier for holes": {"bar": "missed, with an error in a change of 0.63 eV, where 0.5 was allowed and predicting no change gives 1.03", "least_change_taken_as_resolved": "0.65 eV"}}, "failed": {"barrier for electrons": "an error in a change of 1.63 eV, against a bar of 0.50 and 1.60 for predicting no change"}}, "known_limit": "Against 12 measured cases on GaN and SiC, ten of this method's conduction edges were within about 0.8 eV, as often high as low. MgO's was about 3 eV too low, and that of an oxide of Al and Ti 1.5 eV too high. So a change in the barrier for electrons between insulators was no better than predicting none.", "caveats": ["By our own rule, a cell is partly crystallised if its cations' strongest Bragg peak is over half a perfect crystal's. Glassy ones have 0.15 to 0.4 of it, and some lie between.", "The hybrid's gaps of these glasses can miss those of real films by about 2 eV either way. Silica's is 9.9 eV against a measured 8.9 (Afanas'ev and Stesmans, 2000), and MgO's barriers on GaN are 2.3 eV for holes and 0.1 for electrons, against a measured 1.2 and 2.8 (Supardan and colleagues, 2019)."], "quench_ps": 14.1, "partly_crystallised": false, "strongest_bragg_peak_of_the_cations": 0.149, "barriers_ev": {"electrons": 1.891, "holes": 1.506}, "r2scan_gap_at_one_k_point_ev": 2.233, "largest_force_left_ev_angstrom": 0.11, "structure_from_learned_potential": {"lattice_angstrom": [[9.567, 5.524, 0.0], [-9.567, 5.524, 0.0], [0.0, 0.0, 44.759]], "sites_fractional": [["Ga", 0.0052, 0.5031, 0.6261], ["Ga", 0.1749, 0.8393, 0.6265], ["Ga", 0.0031, 0.0016, 0.6267], ["Ga", 0.1752, 0.3369, 0.6251], ["Ga", 0.3365, 0.6672, 0.6265], ["Ga", 0.3369, 0.1703, 0.6245], ["Ga", 0.5068, 0.5046, 0.6254], ["Ga", 0.6698, 0.8391, 0.6261], ["Ga", 0.5042, 0.0068, 0.6268], ["Ga", 0.671, 0.3345, 0.6275], ["Ga", 0.8381, 0.6713, 0.6272], ["Ga", 0.8451, 0.1707, 0.6276], ["N", 0.1712, 0.6704, 0.6129], ["N", 0.3382, 0.0042, 0.6113], ["N", 0.1671, 0.1669, 0.6116], ["N", 0.3408, 0.5043, 0.6113], ["N", 0.5, 0.8376, 0.6128], ["N", 0.5073, 0.3378, 0.612], ["N", 0.6733, 0.6732, 0.6121], ["N", 0.8377, 0.0031, 0.6125], ["N", 0.6762, 0.1701, 0.6138], ["N", 0.8365, 0.5025, 0.6132], ["N", 0.0056, 0.836, 0.6131], ["N", 0.0072, 0.3373, 0.612], ["Ga", 0.1674, 0.6671, 0.569], ["Ga", 0.3339, 0.0002, 0.5683], ["Ga", 0.1662, 0.1664, 0.5684], ["Ga", 0.3343, 0.5007, 0.5682], ["Ga", 0.4997, 0.8339, 0.569], ["Ga", 0.5014, 0.3342, 0.5686], ["Ga", 0.6678, 0.6677, 0.5687], ["Ga", 0.834, 0.0006, 0.5689], ["Ga", 0.6682, 0.1671, 0.5694], ["Ga", 0.8334, 0.5002, 0.5692], ["Ga", 0.0007, 0.8337, 0.5691], ["Ga", 0.0006, 0.3335, 0.5687], ["N", 0.0, 0.5, 0.5545], ["N", 0.1667, 0.8333, 0.5545], ["N", 0.0, 0.0, 0.5545], ["N", 0.1667, 0.3333, 0.5545], ["N", 0.3333, 0.6667, 0.5545], ["N", 0.3333, 0.1667, 0.5545], ["N", 0.5, 0.5, 0.5545], ["N", 0.6667, 0.8333, 0.5545], ["N", 0.5, 0.0, 0.5545], ["N", 0.6667, 0.3333, 0.5545], ["N", 0.8333, 0.6667, 0.5545], ["N", 0.8333, 0.1667, 0.5545], ["Ga", 0.0, 0.5, 0.5108], ["Ga", 0.1667, 0.8333, 0.5108], ["Ga", 0.0, 0.0, 0.5108], ["Ga", 0.1667, 0.3333, 0.5108], ["Ga", 0.3333, 0.6667, 0.5108], ["Ga", 0.3333, 0.1667, 0.5108], ["Ga", 0.5, 0.5, 0.5108], ["Ga", 0.6667, 0.8333, 0.5108], ["Ga", 0.5, 0.0, 0.5108], ["Ga", 0.6667, 0.3333, 0.5108], ["Ga", 0.8333, 0.6667, 0.5108], ["Ga", 0.8333, 0.1667, 0.5108], ["N", 0.1667, 0.6667, 0.4965], ["N", 0.3333, 1.0, 0.4965], ["N", 0.1667, 0.1667, 0.4965], ["N", 0.3333, 0.5, 0.4965], ["N", 0.5, 0.8333, 0.4965], ["N", 0.5, 0.3333, 0.4965], ["N", 0.6667, 0.6667, 0.4965], ["N", 0.8333, 1.0, 0.4965], ["N", 0.6667, 0.1667, 0.4965], ["N", 0.8333, 0.5, 0.4965], ["N", 0.0, 0.8333, 0.4965], ["N", 1.0, 0.3333, 0.4965], ["Ga", 0.1667, 0.6667, 0.4528], ["Ga", 0.3333, 1.0, 0.4528], ["Ga", 0.1667, 0.1667, 0.4528], ["Ga", 0.3333, 0.5, 0.4528], ["Ga", 0.5, 0.8333, 0.4528], ["Ga", 0.5, 0.3333, 0.4528], ["Ga", 0.6667, 0.6667, 0.4528], ["Ga", 0.8333, 1.0, 0.4528], ["Ga", 0.6667, 0.1667, 0.4528], ["Ga", 0.8333, 0.5, 0.4528], ["Ga", 0.0, 0.8333, 0.4528], ["Ga", 1.0, 0.3333, 0.4528], ["N", 0.0, 0.5, 0.4385], ["N", 0.1667, 0.8333, 0.4385], ["N", 0.0, 0.0, 0.4385], ["N", 0.1667, 0.3333, 0.4385], ["N", 0.3333, 0.6667, 0.4385], ["N", 0.3333, 0.1667, 0.4385], ["N", 0.5, 0.5, 0.4385], ["N", 0.6667, 0.8333, 0.4385], ["N", 0.5, 0.0, 0.4385], ["N", 0.6667, 0.3333, 0.4385], ["N", 0.8333, 0.6667, 0.4385], ["N", 0.8333, 0.1667, 0.4385], ["Ga", 0.0, 0.5, 0.3948], ["Ga", 0.1667, 0.8333, 0.3948], ["Ga", 0.0, 0.0, 0.3948], ["Ga", 0.1667, 0.3333, 0.3948], ["Ga", 0.3333, 0.6667, 0.3948], ["Ga", 0.3333, 0.1667, 0.3948], ["Ga", 0.5, 0.5, 0.3948], ["Ga", 0.6667, 0.8333, 0.3948], ["Ga", 0.5, 0.0, 0.3948], ["Ga", 0.6667, 0.3333, 0.3948], ["Ga", 0.8333, 0.6667, 0.3948], ["Ga", 0.8333, 0.1667, 0.3948], ["N", 0.1667, 0.6667, 0.3805], ["N", 0.3333, 1.0, 0.3805], ["N", 0.1667, 0.1667, 0.3805], ["N", 0.3333, 0.5, 0.3805], ["N", 0.5, 0.8333, 0.3805], ["N", 0.5, 0.3333, 0.3805], ["N", 0.6667, 0.6667, 0.3805], ["N", 0.8333, 1.0, 0.3805], ["N", 0.6667, 0.1667, 0.3805], ["N", 0.8333, 0.5, 0.3805], ["N", 0.0, 0.8333, 0.3805], ["N", 1.0, 0.3333, 0.3805], ["H", 0.3333, 1.0, 0.3577], ["H", 0.1667, 0.1667, 0.3577], ["H", 0.3333, 0.5, 0.3577], ["H", 0.5, 0.8333, 0.3577], ["H", 0.6667, 0.6667, 0.3577], ["H", 0.6667, 0.1667, 0.3577], ["H", 0.8333, 0.5, 0.3577], ["H", 0.0, 0.8333, 0.3577], ["H", 1.0, 0.3333, 0.3577], ["Ga", 0.9978, 0.4993, 0.0008], ["Ga", 0.1684, 0.8293, 0.0047], ["Ga", 0.9976, 0.9953, 0.0003], ["Ga", 0.1659, 0.3317, 0.9976], ["Ga", 0.3264, 0.6633, 0.9988], ["Ga", 0.3252, 0.1553, 0.9979], ["Ga", 0.4962, 0.4986, 0.0003], ["Ga", 0.6664, 0.8276, 0.0002], ["Ga", 0.5037, 0.0056, 0.0009], ["Ga", 0.6673, 0.3337, 0.0006], ["Ga", 0.8312, 0.6627, 0.9996], ["Ga", 0.8311, 0.1669, 0.9985], ["N", 0.1651, 0.6609, 0.0166], ["N", 0.335, 0.9988, 0.0159], ["N", 0.1639, 0.1639, 0.013], ["N", 0.33, 0.4983, 0.0141], ["N", 0.4986, 0.8317, 0.012], ["N", 0.4937, 0.3274, 0.012], ["N", 0.6651, 0.6615, 0.0152], ["N", 0.8319, 1.0, 0.0133], ["N", 0.67, 0.1688, 0.0156], ["N", 0.8315, 0.4996, 0.0155], ["N", 0.997, 0.8293, 0.0147], ["N", 0.9995, 0.3307, 0.0128], ["Ga", 0.1667, 0.6651, 0.059], ["Ga", 0.3344, 0.001, 0.0587], ["Ga", 0.1669, 0.1669, 0.0572], ["Ga", 0.3326, 0.4998, 0.0575], ["Ga", 0.4994, 0.8328, 0.0571], ["Ga", 0.499, 0.3323, 0.057], ["Ga", 0.6667, 0.6657, 0.0582], ["Ga", 0.8332, 0.0006, 0.0574], ["Ga", 0.6678, 0.1673, 0.0583], ["Ga", 0.8333, 0.5003, 0.0583], ["Ga", 0.9986, 0.8324, 0.0583], ["Ga", 0.0001, 0.3328, 0.0571], ["N", 0.0, 0.5, 0.0723], ["N", 0.1667, 0.8333, 0.0723], ["N", 0.0, 0.0, 0.0723], ["N", 0.1667, 0.3333, 0.0723], ["N", 0.3333, 0.6667, 0.0723], ["N", 0.3333, 0.1667, 0.0723], ["N", 0.5, 0.5, 0.0723], ["N", 0.6667, 0.8333, 0.0723], ["N", 0.5, 0.0, 0.0723], ["N", 0.6667, 0.3333, 0.0723], ["N", 0.8333, 0.6667, 0.0723], ["N", 0.8333, 0.1667, 0.0723], ["Ga", 0.0, 0.5, 0.1161], ["Ga", 0.1667, 0.8333, 0.1161], ["Ga", 0.0, 0.0, 0.1161], ["Ga", 0.1667, 0.3333, 0.1161], ["Ga", 0.3333, 0.6667, 0.1161], ["Ga", 0.3333, 0.1667, 0.1161], ["Ga", 0.5, 0.5, 0.1161], ["Ga", 0.6667, 0.8333, 0.1161], ["Ga", 0.5, 0.0, 0.1161], ["Ga", 0.6667, 0.3333, 0.1161], ["Ga", 0.8333, 0.6667, 0.1161], ["Ga", 0.8333, 0.1667, 0.1161], ["N", 0.1667, 0.6667, 0.1304], ["N", 0.3333, 1.0, 0.1304], ["N", 0.1667, 0.1667, 0.1304], ["N", 0.3333, 0.5, 0.1304], ["N", 0.5, 0.8333, 0.1304], ["N", 0.5, 0.3333, 0.1304], ["N", 0.6667, 0.6667, 0.1304], ["N", 0.8333, 1.0, 0.1304], ["N", 0.6667, 0.1667, 0.1304], ["N", 0.8333, 0.5, 0.1304], ["N", 0.0, 0.8333, 0.1304], ["N", 1.0, 0.3333, 0.1304], ["Ga", 0.1667, 0.6667, 0.1741], ["Ga", 0.3333, 1.0, 0.1741], ["Ga", 0.1667, 0.1667, 0.1741], ["Ga", 0.3333, 0.5, 0.1741], ["Ga", 0.5, 0.8333, 0.1741], ["Ga", 0.5, 0.3333, 0.1741], ["Ga", 0.6667, 0.6667, 0.1741], ["Ga", 0.8333, 1.0, 0.1741], ["Ga", 0.6667, 0.1667, 0.1741], ["Ga", 0.8333, 0.5, 0.1741], ["Ga", 0.0, 0.8333, 0.1741], ["Ga", 1.0, 0.3333, 0.1741], ["N", 0.0, 0.5, 0.1884], ["N", 0.1667, 0.8333, 0.1884], ["N", 0.0, 0.0, 0.1884], ["N", 0.1667, 0.3333, 0.1884], ["N", 0.3333, 0.6667, 0.1884], ["N", 0.3333, 0.1667, 0.1884], ["N", 0.5, 0.5, 0.1884], ["N", 0.6667, 0.8333, 0.1884], ["N", 0.5, 0.0, 0.1884], ["N", 0.6667, 0.3333, 0.1884], ["N", 0.8333, 0.6667, 0.1884], ["N", 0.8333, 0.1667, 0.1884], ["Ga", 0.0, 0.5, 0.2321], ["Ga", 0.1667, 0.8333, 0.2321], ["Ga", 0.0, 0.0, 0.2321], ["Ga", 0.1667, 0.3333, 0.2321], ["Ga", 0.3333, 0.6667, 0.2321], ["Ga", 0.3333, 0.1667, 0.2321], ["Ga", 0.5, 0.5, 0.2321], ["Ga", 0.6667, 0.8333, 0.2321], ["Ga", 0.5, 0.0, 0.2321], ["Ga", 0.6667, 0.3333, 0.2321], ["Ga", 0.8333, 0.6667, 0.2321], ["Ga", 0.8333, 0.1667, 0.2321], ["N", 0.1667, 0.6667, 0.2464], ["N", 0.3333, 1.0, 0.2464], ["N", 0.1667, 0.1667, 0.2464], ["N", 0.3333, 0.5, 0.2464], ["N", 0.5, 0.8333, 0.2464], ["N", 0.5, 0.3333, 0.2464], ["N", 0.6667, 0.6667, 0.2464], ["N", 0.8333, 1.0, 0.2464], ["N", 0.6667, 0.1667, 0.2464], ["N", 0.8333, 0.5, 0.2464], ["N", 0.0, 0.8333, 0.2464], ["N", 1.0, 0.3333, 0.2464], ["H", 0.3333, 1.0, 0.2692], ["H", 0.1667, 0.1667, 0.2692], ["H", 0.3333, 0.5, 0.2692], ["H", 0.5, 0.8333, 0.2692], ["H", 0.6667, 0.6667, 0.2692], ["H", 0.6667, 0.1667, 0.2692], ["H", 0.8333, 0.5, 0.2692], ["H", 0.0, 0.8333, 0.2692], ["H", 1.0, 0.3333, 0.2692], ["Be", 0.8395, 0.4944, 0.9501], ["O", 0.1231, 0.918, 0.8471], ["O", 0.2816, 0.6403, 0.9579], ["O", 0.3938, 0.0607, 0.7601], ["Zr", 0.7249, 0.8094, 0.8787], ["Be", 0.9373, 0.334, 0.6831], ["O", 0.5469, 0.8239, 0.8857], ["O", 0.1706, 0.3934, 0.8488], ["Be", 0.0721, 0.2326, 0.7435], ["O", 0.993, 0.5317, 0.9607], ["Be", 0.9847, 0.584, 0.8984], ["O", 0.9201, 0.3738, 0.8293], ["Be", 0.2521, 0.5271, 0.8242], ["O", 0.3927, 0.1239, 0.8647], ["O", 0.0751, 0.1935, 0.7102], ["O", 0.0036, 0.2989, 0.8895], ["Zr", 0.2784, 0.263, 0.8015], ["O", 0.2323, 0.6811, 0.7542], ["O", 0.9934, 0.9982, 0.6687], ["O", 0.3223, 0.8026, 0.8722], ["Be", 0.3397, 0.4422, 0.8617], ["Zr", 0.3265, 0.5007, 0.9343], ["Be", 0.3014, 0.9889, 0.7891], ["Be", 0.8176, 0.6488, 0.9188], ["Zr", 0.9312, 0.0121, 0.7783], ["O", 0.8952, 0.1795, 0.7525], ["O", 0.2095, 0.3523, 0.6657], ["O", 0.3752, 0.0079, 0.9134], ["O", 0.982, 0.9598, 0.9587], ["O", 0.9638, 0.6462, 0.8279], ["O", 0.2907, 0.0905, 0.9584], ["O", 0.7002, 0.8051, 0.9608], ["O", 0.5846, 0.1624, 0.7202], ["O", 0.9375, 0.8669, 0.7327], ["O", 0.6671, 0.328, 0.6697], ["Be", 0.3441, 0.9369, 0.6822], ["O", 0.6801, 0.2051, 0.9109], ["O", 0.1128, 0.7022, 0.9161], ["Be", 0.6547, 0.6515, 0.9486], ["O", 0.5006, 0.5383, 0.9593], ["Zr", 0.5557, 0.5956, 0.82], ["O", 0.05, 0.1216, 0.8204], ["O", 0.5015, 0.7311, 0.785], ["O", 0.9465, 0.8621, 0.8014], ["O", 0.2095, 0.0382, 0.7133], ["O", 0.4681, 0.7585, 0.7297], ["Be", 0.5834, 0.8375, 0.7563], ["O", 0.4885, 0.0356, 0.6675], ["O", 0.9617, 0.6216, 0.774], ["Zr", 0.6788, 0.5067, 0.6931], ["Zr", 0.3128, 0.5548, 0.7568], ["Be", 0.691, 0.3561, 0.9035], ["O", 0.0019, 0.6634, 0.7132], ["O", 0.4899, 0.3464, 0.7135], ["O", 0.3965, 0.4546, 0.8952], ["O", 0.4439, 0.3381, 0.7745], ["O", 0.1207, 0.3936, 0.7518], ["Be", 0.5047, 0.2981, 0.8576], ["O", 0.7236, 0.5826, 0.8002], ["O", 0.3344, 0.4885, 0.713], ["Zr", 0.5751, 0.3032, 0.7503], ["O", 0.9355, 0.3926, 0.7145], ["Be", 0.2011, 0.6848, 0.8906], ["O", 0.1286, 0.1609, 0.7656], ["O", 0.2594, 0.5782, 0.8975], ["O", 0.4073, 0.3698, 0.8398], ["Zr", 0.5267, 0.6917, 0.6914], ["O", 0.6242, 0.3253, 0.8347], ["Be", 0.5625, 0.5051, 0.891], ["Be", 0.4014, 0.0571, 0.946], ["Be", 0.779, 0.7915, 0.7359], ["O", 0.159, 0.0297, 0.899], ["Be", 0.509, 0.0335, 0.7417], ["O", 0.3016, 0.098, 0.8103], ["O", 0.8946, 0.19, 0.6688], ["O", 0.6485, 0.8457, 0.6665], ["Be", 0.834, 0.9134, 0.9452], ["Zr", 0.1084, 0.9037, 0.9353], ["O", 0.3555, 0.9114, 0.717], ["Be", 0.0985, 0.7989, 0.8244], ["Zr", 0.7801, 0.4265, 0.811], ["O", 0.8162, 0.9646, 0.9147], ["O", 0.6711, 0.6421, 0.9132], ["O", 0.9183, 0.9341, 0.8611], ["O", 0.5346, 0.5306, 0.6668], ["Zr", 0.6015, 0.9189, 0.8101], ["O", 0.1762, 0.8109, 0.9645], ["O", 0.7242, 0.2793, 0.7765], ["Zr", 0.4979, 0.9843, 0.8788], ["Be", 0.0048, 0.957, 0.8319], ["Be", 0.6743, 0.1965, 0.9493], ["O", 0.7485, 0.4846, 0.7342], ["O", 0.1952, 0.8585, 0.668], ["Be", 0.1394, 0.6789, 0.7843], ["Be", 0.9782, 0.1219, 0.6836], ["Be", 0.9091, 0.5936, 0.7421], ["O", 0.5969, 0.9931, 0.7641], ["O", 0.3355, 0.1876, 0.6643], ["Be", 0.9958, 0.5367, 0.6982], ["O", 0.6706, 0.6711, 0.7163], ["O", 0.1873, 0.3414, 0.9565], ["Be", 0.3134, 0.0801, 0.8944], ["Be", 0.3927, 0.6992, 0.8739], ["O", 0.8338, 0.5057, 0.9119], ["O", 0.8067, 0.1662, 0.9567], ["Be", 0.2655, 0.4901, 0.6822], ["O", 0.5751, 0.3686, 0.8892], ["Zr", 0.283, 0.2536, 0.6981], ["O", 0.1616, 0.5893, 0.8115], ["O", 0.3225, 0.4728, 0.7972], ["Be", 0.1431, 0.6622, 0.9498], ["O", 0.5286, 0.0698, 0.9617], ["O", 0.3936, 0.6081, 0.846], ["O", 0.9391, 0.7915, 0.9048], ["O", 0.5066, 0.9887, 0.8342], ["O", 0.7669, 0.0904, 0.8673], ["Be", 0.3006, 0.0043, 0.7319], ["Be", 0.7597, 0.1486, 0.7719], ["O", 0.6329, 0.6057, 0.8608], ["Be", 0.966, 0.3369, 0.7425], ["O", 0.0077, 0.4819, 0.6668], ["Be", 0.8944, 0.6922, 0.7984], ["Be", 0.3389, 0.7827, 0.7324], ["O", 0.803, 0.0845, 0.8033], ["Be", 0.277, 0.0405, 0.8418], ["Zr", 0.839, 0.1557, 0.9111], ["O", 0.7396, 0.8706, 0.7582], ["O", 0.0597, 0.5573, 0.8713], ["Zr", 0.9448, 0.2152, 0.8433], ["Be", 0.0313, 0.9143, 0.8791], ["Zr", 0.0288, 0.8562, 0.6957], ["Be", 0.5811, 0.177, 0.6857], ["O", 0.6724, 0.81, 0.8317], ["O", 0.7084, 0.3478, 0.9602], ["O", 0.3371, 0.6388, 0.668], ["O", 0.8045, 0.6288, 0.9575], ["O", 0.1995, 0.8367, 0.7969], ["Be", 0.125, 0.4537, 0.8782], ["O", 0.8464, 0.6731, 0.6689], ["Be", 0.0402, 0.5524, 0.8352]]}, "structure_after_r2scan": {"lattice_angstrom": [[9.567, 5.524, 0.0], [-9.567, 5.524, 0.0], [0.0, 0.0, 44.759]], "sites_fractional": [["Ga", 0.0029, 0.5028, 0.6264], ["Ga", 0.1725, 0.8394, 0.6268], ["Ga", 0.0009, 0.0017, 0.627], ["Ga", 0.1732, 0.3369, 0.6253], ["Ga", 0.3343, 0.6666, 0.6267], ["Ga", 0.3347, 0.1703, 0.625], ["Ga", 0.5049, 0.5047, 0.6257], ["Ga", 0.6678, 0.839, 0.6264], ["Ga", 0.5019, 0.0065, 0.6271], ["Ga", 0.6687, 0.3345, 0.6277], ["Ga", 0.8359, 0.6711, 0.6275], ["Ga", 0.8428, 0.1708, 0.6278], ["N", 0.1692, 0.6703, 0.6131], ["N", 0.3362, 0.0044, 0.6115], ["N", 0.1654, 0.167, 0.6117], ["N", 0.3391, 0.5043, 0.6114], ["N", 0.4982, 0.8374, 0.6129], ["N", 0.5052, 0.3378, 0.6122], ["N", 0.6715, 0.6733, 0.6123], ["N", 0.8357, 0.0033, 0.6126], ["N", 0.6739, 0.17, 0.6139], ["N", 0.8345, 0.5024, 0.6133], ["N", 0.0035, 0.8362, 0.6132], ["N", 0.0055, 0.3375, 0.6121], ["Ga", 0.1671, 0.6672, 0.5691], ["Ga", 0.3337, 0.0003, 0.5685], ["Ga", 0.1661, 0.1664, 0.5686], ["Ga", 0.3342, 0.5007, 0.5684], ["Ga", 0.4994, 0.8339, 0.5692], ["Ga", 0.5011, 0.3342, 0.5688], ["Ga", 0.6676, 0.6678, 0.5689], ["Ga", 0.8337, 0.0007, 0.569], ["Ga", 0.6679, 0.1672, 0.5695], ["Ga", 0.8331, 0.5003, 0.5694], ["Ga", 0.0004, 0.8337, 0.5692], ["Ga", 0.0005, 0.3336, 0.5688], ["N", 0.0, 0.5, 0.5545], ["N", 0.1667, 0.8333, 0.5545], ["N", 0.0, 0.0, 0.5545], ["N", 0.1667, 0.3333, 0.5545], ["N", 0.3333, 0.6667, 0.5545], ["N", 0.3333, 0.1667, 0.5545], ["N", 0.5, 0.5, 0.5545], ["N", 0.6667, 0.8333, 0.5545], ["N", 0.5, 0.0, 0.5545], ["N", 0.6667, 0.3333, 0.5545], ["N", 0.8333, 0.6667, 0.5545], ["N", 0.8333, 0.1667, 0.5545], ["Ga", 0.0, 0.5, 0.5108], ["Ga", 0.1667, 0.8333, 0.5108], ["Ga", 0.0, 0.0, 0.5108], ["Ga", 0.1667, 0.3333, 0.5108], ["Ga", 0.3333, 0.6667, 0.5108], ["Ga", 0.3333, 0.1667, 0.5108], ["Ga", 0.5, 0.5, 0.5108], ["Ga", 0.6667, 0.8333, 0.5108], ["Ga", 0.5, 0.0, 0.5108], ["Ga", 0.6667, 0.3333, 0.5108], ["Ga", 0.8333, 0.6667, 0.5108], ["Ga", 0.8333, 0.1667, 0.5108], ["N", 0.1667, 0.6667, 0.4965], ["N", 0.3333, 1.0, 0.4965], ["N", 0.1667, 0.1667, 0.4965], ["N", 0.3333, 0.5, 0.4965], ["N", 0.5, 0.8333, 0.4965], ["N", 0.5, 0.3333, 0.4965], ["N", 0.6667, 0.6667, 0.4965], ["N", 0.8333, 1.0, 0.4965], ["N", 0.6667, 0.1667, 0.4965], ["N", 0.8333, 0.5, 0.4965], ["N", 0.0, 0.8333, 0.4965], ["N", 1.0, 0.3333, 0.4965], ["Ga", 0.1667, 0.6667, 0.4528], ["Ga", 0.3333, 1.0, 0.4528], ["Ga", 0.1667, 0.1667, 0.4528], ["Ga", 0.3333, 0.5, 0.4528], ["Ga", 0.5, 0.8333, 0.4528], ["Ga", 0.5, 0.3333, 0.4528], ["Ga", 0.6667, 0.6667, 0.4528], ["Ga", 0.8333, 1.0, 0.4528], ["Ga", 0.6667, 0.1667, 0.4528], ["Ga", 0.8333, 0.5, 0.4528], ["Ga", 0.0, 0.8333, 0.4528], ["Ga", 1.0, 0.3333, 0.4528], ["N", 0.0, 0.5, 0.4385], ["N", 0.1667, 0.8333, 0.4385], ["N", 0.0, 0.0, 0.4385], ["N", 0.1667, 0.3333, 0.4385], ["N", 0.3333, 0.6667, 0.4385], ["N", 0.3333, 0.1667, 0.4385], ["N", 0.5, 0.5, 0.4385], ["N", 0.6667, 0.8333, 0.4385], ["N", 0.5, 0.0, 0.4385], ["N", 0.6667, 0.3333, 0.4385], ["N", 0.8333, 0.6667, 0.4385], ["N", 0.8333, 0.1667, 0.4385], ["Ga", 0.0, 0.5, 0.3948], ["Ga", 0.1667, 0.8333, 0.3948], ["Ga", 0.0, 0.0, 0.3948], ["Ga", 0.1667, 0.3333, 0.3948], ["Ga", 0.3333, 0.6667, 0.3948], ["Ga", 0.3333, 0.1667, 0.3948], ["Ga", 0.5, 0.5, 0.3948], ["Ga", 0.6667, 0.8333, 0.3948], ["Ga", 0.5, 0.0, 0.3948], ["Ga", 0.6667, 0.3333, 0.3948], ["Ga", 0.8333, 0.6667, 0.3948], ["Ga", 0.8333, 0.1667, 0.3948], ["N", 0.1667, 0.6667, 0.3805], ["N", 0.3333, 1.0, 0.3805], ["N", 0.1667, 0.1667, 0.3805], ["N", 0.3333, 0.5, 0.3805], ["N", 0.5, 0.8333, 0.3805], ["N", 0.5, 0.3333, 0.3805], ["N", 0.6667, 0.6667, 0.3805], ["N", 0.8333, 1.0, 0.3805], ["N", 0.6667, 0.1667, 0.3805], ["N", 0.8333, 0.5, 0.3805], ["N", 0.0, 0.8333, 0.3805], ["N", 1.0, 0.3333, 0.3805], ["H", 0.3333, 1.0, 0.3577], ["H", 0.1667, 0.1667, 0.3577], ["H", 0.3333, 0.5, 0.3577], ["H", 0.5, 0.8333, 0.3577], ["H", 0.6667, 0.6667, 0.3577], ["H", 0.6667, 0.1667, 0.3577], ["H", 0.8333, 0.5, 0.3577], ["H", 0.0, 0.8333, 0.3577], ["H", 1.0, 0.3333, 0.3577], ["Ga", 0.9965, 0.4984, 0.0009], ["Ga", 0.1673, 0.8287, 0.0046], ["Ga", 0.9965, 0.994, 0.0002], ["Ga", 0.1647, 0.3302, 0.9979], ["Ga", 0.3248, 0.662, 0.9987], ["Ga", 0.324, 0.1544, 0.998], ["Ga", 0.495, 0.498, 0.0004], ["Ga", 0.6651, 0.8268, 0.0003], ["Ga", 0.5021, 0.0045, 0.0009], ["Ga", 0.6661, 0.3325, 0.0007], ["Ga", 0.8297, 0.6615, 0.9997], ["Ga", 0.8297, 0.1656, 0.9984], ["N", 0.1639, 0.6603, 0.0165], ["N", 0.3339, 0.998, 0.016], ["N", 0.1626, 0.1627, 0.0132], ["N", 0.3288, 0.4975, 0.0141], ["N", 0.4974, 0.8308, 0.0121], ["N", 0.4927, 0.3269, 0.012], ["N", 0.6642, 0.6608, 0.0153], ["N", 0.8311, 0.999, 0.0133], ["N", 0.6689, 0.1678, 0.0156], ["N", 0.8303, 0.4986, 0.0156], ["N", 0.9961, 0.8283, 0.0147], ["N", 0.9981, 0.3299, 0.0128], ["Ga", 0.1666, 0.6651, 0.0589], ["Ga", 0.3342, 0.0008, 0.0587], ["Ga", 0.1666, 0.1667, 0.0572], ["Ga", 0.3323, 0.4997, 0.0575], ["Ga", 0.4991, 0.8327, 0.0571], ["Ga", 0.4988, 0.3322, 0.057], ["Ga", 0.6667, 0.6656, 0.0582], ["Ga", 0.8331, 0.0006, 0.0574], ["Ga", 0.6677, 0.1672, 0.0583], ["Ga", 0.8332, 0.5003, 0.0583], ["Ga", 0.9985, 0.8322, 0.0583], ["Ga", 0.9999, 0.3327, 0.0571], ["N", 0.0, 0.5, 0.0723], ["N", 0.1667, 0.8333, 0.0723], ["N", 0.0, 0.0, 0.0723], ["N", 0.1667, 0.3333, 0.0723], ["N", 0.3333, 0.6667, 0.0723], ["N", 0.3333, 0.1667, 0.0723], ["N", 0.5, 0.5, 0.0723], ["N", 0.6667, 0.8333, 0.0723], ["N", 0.5, 0.0, 0.0723], ["N", 0.6667, 0.3333, 0.0723], ["N", 0.8333, 0.6667, 0.0723], ["N", 0.8333, 0.1667, 0.0723], ["Ga", 0.0, 0.5, 0.1161], ["Ga", 0.1667, 0.8333, 0.1161], ["Ga", 0.0, 0.0, 0.1161], ["Ga", 0.1667, 0.3333, 0.1161], ["Ga", 0.3333, 0.6667, 0.1161], ["Ga", 0.3333, 0.1667, 0.1161], ["Ga", 0.5, 0.5, 0.1161], ["Ga", 0.6667, 0.8333, 0.1161], ["Ga", 0.5, 0.0, 0.1161], ["Ga", 0.6667, 0.3333, 0.1161], ["Ga", 0.8333, 0.6667, 0.1161], ["Ga", 0.8333, 0.1667, 0.1161], ["N", 0.1667, 0.6667, 0.1304], ["N", 0.3333, 1.0, 0.1304], ["N", 0.1667, 0.1667, 0.1304], ["N", 0.3333, 0.5, 0.1304], ["N", 0.5, 0.8333, 0.1304], ["N", 0.5, 0.3333, 0.1304], ["N", 0.6667, 0.6667, 0.1304], ["N", 0.8333, 1.0, 0.1304], ["N", 0.6667, 0.1667, 0.1304], ["N", 0.8333, 0.5, 0.1304], ["N", 0.0, 0.8333, 0.1304], ["N", 1.0, 0.3333, 0.1304], ["Ga", 0.1667, 0.6667, 0.1741], ["Ga", 0.3333, 1.0, 0.1741], ["Ga", 0.1667, 0.1667, 0.1741], ["Ga", 0.3333, 0.5, 0.1741], ["Ga", 0.5, 0.8333, 0.1741], ["Ga", 0.5, 0.3333, 0.1741], ["Ga", 0.6667, 0.6667, 0.1741], ["Ga", 0.8333, 1.0, 0.1741], ["Ga", 0.6667, 0.1667, 0.1741], ["Ga", 0.8333, 0.5, 0.1741], ["Ga", 0.0, 0.8333, 0.1741], ["Ga", 1.0, 0.3333, 0.1741], ["N", 0.0, 0.5, 0.1884], ["N", 0.1667, 0.8333, 0.1884], ["N", 0.0, 0.0, 0.1884], ["N", 0.1667, 0.3333, 0.1884], ["N", 0.3333, 0.6667, 0.1884], ["N", 0.3333, 0.1667, 0.1884], ["N", 0.5, 0.5, 0.1884], ["N", 0.6667, 0.8333, 0.1884], ["N", 0.5, 0.0, 0.1884], ["N", 0.6667, 0.3333, 0.1884], ["N", 0.8333, 0.6667, 0.1884], ["N", 0.8333, 0.1667, 0.1884], ["Ga", 0.0, 0.5, 0.2321], ["Ga", 0.1667, 0.8333, 0.2321], ["Ga", 0.0, 0.0, 0.2321], ["Ga", 0.1667, 0.3333, 0.2321], ["Ga", 0.3333, 0.6667, 0.2321], ["Ga", 0.3333, 0.1667, 0.2321], ["Ga", 0.5, 0.5, 0.2321], ["Ga", 0.6667, 0.8333, 0.2321], ["Ga", 0.5, 0.0, 0.2321], ["Ga", 0.6667, 0.3333, 0.2321], ["Ga", 0.8333, 0.6667, 0.2321], ["Ga", 0.8333, 0.1667, 0.2321], ["N", 0.1667, 0.6667, 0.2464], ["N", 0.3333, 1.0, 0.2464], ["N", 0.1667, 0.1667, 0.2464], ["N", 0.3333, 0.5, 0.2464], ["N", 0.5, 0.8333, 0.2464], ["N", 0.5, 0.3333, 0.2464], ["N", 0.6667, 0.6667, 0.2464], ["N", 0.8333, 1.0, 0.2464], ["N", 0.6667, 0.1667, 0.2464], ["N", 0.8333, 0.5, 0.2464], ["N", 0.0, 0.8333, 0.2464], ["N", 1.0, 0.3333, 0.2464], ["H", 0.3333, 1.0, 0.2692], ["H", 0.1667, 0.1667, 0.2692], ["H", 0.3333, 0.5, 0.2692], ["H", 0.5, 0.8333, 0.2692], ["H", 0.6667, 0.6667, 0.2692], ["H", 0.6667, 0.1667, 0.2692], ["H", 0.8333, 0.5, 0.2692], ["H", 0.0, 0.8333, 0.2692], ["H", 1.0, 0.3333, 0.2692], ["Be", 0.8356, 0.4922, 0.9503], ["O", 0.1163, 0.9142, 0.8476], ["O", 0.2774, 0.6361, 0.958], ["O", 0.3872, 0.0582, 0.7605], ["Zr", 0.7176, 0.8061, 0.8786], ["Be", 0.9298, 0.3336, 0.6833], ["O", 0.5386, 0.819, 0.8865], ["O", 0.1643, 0.3889, 0.8487], ["Be", 0.0632, 0.2314, 0.7438], ["O", 0.9896, 0.5297, 0.9608], ["Be", 0.9778, 0.58, 0.8984], ["O", 0.9131, 0.3693, 0.8294], ["Be", 0.246, 0.524, 0.8243], ["O", 0.3847, 0.1206, 0.8649], ["O", 0.0693, 0.1933, 0.7105], ["O", 0.9978, 0.2933, 0.8895], ["Zr", 0.2701, 0.26, 0.8019], ["O", 0.2252, 0.6808, 0.7543], ["O", 0.9894, 0.9989, 0.6689], ["O", 0.3129, 0.7953, 0.8723], ["Be", 0.3341, 0.439, 0.862], ["Zr", 0.3213, 0.4959, 0.9344], ["Be", 0.2948, 0.9861, 0.7895], ["Be", 0.8129, 0.6462, 0.919], ["Zr", 0.9245, 0.0074, 0.7781], ["O", 0.888, 0.1768, 0.7523], ["O", 0.2047, 0.3513, 0.6659], ["O", 0.3645, 0.0025, 0.9137], ["O", 0.978, 0.9544, 0.9588], ["O", 0.9581, 0.6428, 0.8285], ["O", 0.2873, 0.0893, 0.9587], ["O", 0.6963, 0.803, 0.9608], ["O", 0.5758, 0.1609, 0.7202], ["O", 0.9306, 0.8688, 0.7329], ["O", 0.6616, 0.3275, 0.67], ["Be", 0.3385, 0.937, 0.6825], ["O", 0.6733, 0.2004, 0.9112], ["O", 0.1075, 0.6965, 0.9161], ["Be", 0.6499, 0.6493, 0.9487], ["O", 0.4964, 0.5362, 0.9595], ["Zr", 0.5502, 0.5913, 0.8204], ["O", 0.043, 0.1161, 0.8208], ["O", 0.4913, 0.729, 0.7848], ["O", 0.9378, 0.8577, 0.8015], ["O", 0.2026, 0.0366, 0.7141], ["O", 0.4609, 0.7573, 0.7297], ["Be", 0.5745, 0.835, 0.7563], ["O", 0.4835, 0.0344, 0.6677], ["O", 0.9554, 0.6191, 0.7743], ["Zr", 0.6731, 0.5063, 0.6936], ["Zr", 0.3051, 0.5536, 0.7572], ["Be", 0.6846, 0.3515, 0.9042], ["O", 0.9937, 0.6622, 0.7136], ["O", 0.4836, 0.3469, 0.714], ["O", 0.3928, 0.4523, 0.8953], ["O", 0.4376, 0.3346, 0.7753], ["O", 0.1115, 0.3926, 0.7523], ["Be", 0.498, 0.2943, 0.858], ["O", 0.7176, 0.5784, 0.8009], ["O", 0.328, 0.4868, 0.7134], ["Zr", 0.5677, 0.3018, 0.7507], ["O", 0.927, 0.3915, 0.7148], ["Be", 0.1925, 0.6764, 0.8905], ["O", 0.1213, 0.1613, 0.766], ["O", 0.2516, 0.5711, 0.8976], ["O", 0.4013, 0.3663, 0.8402], ["Zr", 0.5221, 0.6925, 0.6915], ["O", 0.6178, 0.3198, 0.8352], ["Be", 0.5581, 0.5018, 0.8912], ["Be", 0.3961, 0.0535, 0.9461], ["Be", 0.7716, 0.7909, 0.7361], ["O", 0.1518, 0.0292, 0.8992], ["Be", 0.5032, 0.0327, 0.7421], ["O", 0.2935, 0.0948, 0.8106], ["O", 0.8888, 0.1898, 0.6691], ["O", 0.6462, 0.8451, 0.6667], ["Be", 0.8304, 0.9104, 0.9453], ["Zr", 0.106, 0.9016, 0.935], ["O", 0.3485, 0.91, 0.7171], ["Be", 0.0941, 0.7941, 0.8255], ["Zr", 0.7726, 0.4208, 0.8114], ["O", 0.8121, 0.9605, 0.9147], ["O", 0.667, 0.6404, 0.9134], ["O", 0.9108, 0.9285, 0.8612], ["O", 0.5292, 0.53, 0.6672], ["Zr", 0.5941, 0.9148, 0.81], ["O", 0.1739, 0.8092, 0.9643], ["O", 0.7163, 0.2751, 0.7765], ["Zr", 0.4868, 0.9767, 0.8789], ["Be", 0.997, 0.9523, 0.8319], ["Be", 0.6698, 0.1928, 0.9492], ["O", 0.7411, 0.4841, 0.7348], ["O", 0.1896, 0.8592, 0.6683], ["Be", 0.1323, 0.6769, 0.7845], ["Be", 0.9722, 0.1219, 0.6839], ["Be", 0.902, 0.5916, 0.7426], ["O", 0.5907, 0.9914, 0.7638], ["O", 0.3314, 0.1864, 0.6649], ["Be", 0.9896, 0.5361, 0.6985], ["O", 0.6645, 0.6705, 0.7165], ["O", 0.1839, 0.337, 0.9568], ["Be", 0.3063, 0.0787, 0.8947], ["Be", 0.3856, 0.6938, 0.8741], ["O", 0.8277, 0.5022, 0.9121], ["O", 0.8018, 0.1616, 0.9568], ["Be", 0.2619, 0.4891, 0.6825], ["O", 0.5689, 0.3641, 0.8897], ["Zr", 0.2765, 0.2524, 0.6984], ["O", 0.1552, 0.5859, 0.8117], ["O", 0.3154, 0.4698, 0.7972], ["Be", 0.1395, 0.6595, 0.9497], ["O", 0.5239, 0.0667, 0.9617], ["O", 0.3868, 0.6034, 0.8463], ["O", 0.936, 0.7877, 0.9051], ["O", 0.4996, 0.9836, 0.8346], ["O", 0.7612, 0.0851, 0.8675], ["Be", 0.2949, 0.0031, 0.7323], ["Be", 0.752, 0.1442, 0.7717], ["O", 0.628, 0.6019, 0.8611], ["Be", 0.9569, 0.3347, 0.7428], ["O", 0.0014, 0.4814, 0.6671], ["Be", 0.8886, 0.6877, 0.7988], ["Be", 0.3318, 0.7809, 0.7323], ["O", 0.7958, 0.0805, 0.8032], ["Be", 0.269, 0.0379, 0.8421], ["Zr", 0.8328, 0.1506, 0.9111], ["O", 0.7303, 0.8668, 0.7586], ["O", 0.0516, 0.5507, 0.8715], ["Zr", 0.9384, 0.2104, 0.8432], ["Be", 0.024, 0.9108, 0.8795], ["Zr", 0.0222, 0.8559, 0.6961], ["Be", 0.5751, 0.176, 0.6858], ["O", 0.6632, 0.8054, 0.8319], ["O", 0.7057, 0.3447, 0.9602], ["O", 0.3329, 0.638, 0.6682], ["O", 0.7999, 0.6253, 0.9577], ["O", 0.1929, 0.8338, 0.7977], ["Be", 0.1174, 0.4469, 0.8782], ["O", 0.841, 0.6729, 0.6691], ["Be", 0.033, 0.5469, 0.8353]]}, "definitions": "The barrier for holes is the channel's valence edge less the insulator's, and that for electrons is the insulator's conduction edge less the channel's. By our own rule, the glass's valence edge passes over one filled level for every 20 anions, which in oxides usually puts it 0.2 to 0.7 eV under the highest, and with nitrogen can put it further. Its conduction edge passes over up to as many empty levels that are spread over fewer than ten atoms.", "run_times": ["r²SCAN and HSE06 on the channel's crystal (4 atoms): 11 s on 16 vCPUs (Intel Xeon).", "melt, quench and vibrations of the glass with PET-MAD, 6 runs (124 atoms): 2,640 to 2,899 s each on 4 vCPUs (AMD EPYC).", "r²SCAN relaxation of the glass in the DFT code, 6 runs (124 atoms): 126 to 358 s each on 16 vCPUs (AMD EPYC, Intel Xeon).", "levels of the glass in the DFT code, once with HSE06 and twice with dielectric-dependent PBE0, 6 runs (124 atoms): 159 to 272 s each on 16 vCPUs (AMD EPYC, Intel Xeon).", "melt and quench of the insulator on the channel with PET-MAD, 10 runs (308 atoms): 1,597 to 2,443 s each on 16 vCPUs (AMD EPYC).", "r²SCAN relaxation of the stack in the DFT code, 10 runs (398 atoms): 273 to 1,484 s each on 16 vCPUs (AMD EPYC, Intel Xeon)."]}